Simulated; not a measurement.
{"formula": "MgGa2O4", "space_group": "Cm", "property": "spin–orbit splittings at the band edges", "method": {"name": "r²SCAN with spin–orbit coupling", "program": "dft", "known_error": "In our tests on 11 semiconductors with no atom heavier than tellurium, r²SCAN's split-off energies were typically 5% under the measured ones (in Carrier and Wei, arXiv:cond-mat/0403409), while its gaps are usually too narrow, and its spin splittings have had only one test against measurement (Sakano et al., arXiv:1205.3005)."}, "notes": ["The bands, and so the gap, were made self-consistent with spin–orbit coupling, with no atom moved.", "Coordinates of k are in the reciprocal axes of the conventional cell.", "The remaining notes are on the crystal's structure and ground state.", "The gap in r²SCAN is typically 20 to 30% too narrow, by our tests."], "caution": "The crystal's structure or ground state is in some doubt; see the notes after the results.", "structure": {"cell": {"a": 10.115, "b": 5.895, "c": 14.3, "beta": 90.08}, "sites": [["Mg", "2a", 0, 0, 0], ["Mg", "2a", 0.0052, 0, 0.6243], ["Mg", "2a", 0.1666, 0, 0.1664], ["Mg", "2a", 0.3327, 0, 0.3331], ["Mg", "2a", 0.5007, 0, 0.4984], ["Mg", "2a", 0.8347, 0, 0.834], ["Ga", "2a", 0.327, 0, 0.7068], ["Ga", "2a", 0.3402, 0, 0.9573], ["Ga", "2a", 0.6604, 0, 0.0444], ["Ga", "2a", 0.6666, 0, 0.6616], ["Ga", "2a", 0.6727, 0, 0.2868], ["Ga", "2a", 0.9932, 0, 0.3778], ["Ga", "4b", 0.0827, 0.247, 0.8342], ["Ga", "4b", 0.2487, 0.2527, 0.4985], ["Ga", "4b", 0.4166, 0.2499, 0.1667], ["O", "2a", 0.0073, 0, 0.7627], ["O", "2a", 0.1644, 0, 0.9129], ["O", "2a", 0.1705, 0, 0.4211], ["O", "2a", 0.3293, 0, 0.5766], ["O", "2a", 0.3379, 0, 0.0889], ["O", "2a", 0.4946, 0, 0.2445], ["O", "2a", 0.5077, 0, 0.7509], ["O", "2a", 0.6618, 0, 0.9103], ["O", "2a", 0.67, 0, 0.4177], ["O", "2a", 0.821, 0, 0.5782], ["O", "2a", 0.8381, 0, 0.0871], ["O", "2a", 0.9954, 0, 0.2445], ["O", "4b", 0.075, 0.2413, 0.0868], ["O", "4b", 0.096, 0.2701, 0.5796], ["O", "4b", 0.2417, 0.2641, 0.7504], ["O", "4b", 0.2584, 0.2408, 0.2448], ["O", "4b", 0.4078, 0.2418, 0.4204], ["O", "4b", 0.4242, 0.2568, 0.9131]], "relaxed_in": "r²SCAN", "starting_structure": "a calculated one from the Alexandria database"}, "values": {"r²SCAN_gap_without_the_coupling_eV": 3.47, "r²SCAN_gap_with_the_coupling_eV": 3.47, "valence_top_at": "near k = (0.17, 0.19, −0.25)", "conduction_bottom_at": "Γ", "valence_spin_splitting_meV": 2, "conduction_spin_splitting_meV": 0, "conduction_spin_splitting_coefficient_α_eV_Å": "under 0.05"}, "ground_state": {"method": "r²SCAN", "program": "dft", "energy_above_hull_meV_per_atom": 12, "magnetic_order": "none"}, "notes_on_the_results": {"notes": ["Without the coupling, neither edge is a threefold level that lies clear of the other bands, so no split-off energy is given.", "Spins at the valence edge: the band's two branches lie 1.9 meV apart. The edge is a valley away from the k-points at which time reversal makes them meet, so it has no linear coefficient.", "Spins at the conduction edge: the band's two branches lie within 1 meV of each other. Near Γ they have no splitting that is linear in k, or one with a coefficient under 0.05 eV Å.", "The remaining notes are on the crystal's structure and ground state.", "The crystal lies 12 meV per atom above another structure of this formula, one from OQMD in space group P4_122."]}, "run_times": {"this_property": ["r²SCAN+SOC single point with band energies (42 atoms, 24 k-points, with a search for the band edges over many further k-points): 2.7 min on 16 vCPUs (AMD EPYC)."]}}